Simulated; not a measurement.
{"formula": "Sb2Te3", "space_group": "R-3m", "property": "a dopant's or impurity's charge states, levels and formation energy", "of": {"defect": "Sc on Sb's site"}, "series": ["Guests on Sb's site in Sb2Te3 (R-3m)", "Sc on Sb's site in different crystals"], "results": {"r²SCAN+rVV10": {"method": {"name": "r²SCAN+rVV10 supercell at one k-point, searched from several starting structures in PBEsol, corrected for its size, and set against HSE06's band edges, with the energies of the states that are stable or nearly so from a larger supercell of 95 atoms at four k-points", "program": "VASP 6.6.1 for the supercells and the alignment of the band edges, and our DFT code for the host's permittivities, gap in HSE06 and competing phases, with our own scripts for the search, the relaxations and the size correction", "known_error": "As it's run here, against 16 measured levels of s and p elements on a site (12 in Si or Ge), this method was 0.09 eV off on average, or 7% of the gap (34% at worst), where guessing mid-gap is 31% off. That passed our mark. It gave no value for 2 more. For impurities of all sorts it missed our pass mark in Ge, since it lacked over a fifth of the levels and it often mistook the change from one guest to another: 29 levels were 24% of the gap off on average, and mostly too high. The tests of the method as it's run here weren't blind: the calculation, and our rules for which values count, were refined after results on those cases had been seen, though nothing was fitted to them. Formation energies were checked only for 8 interstitial 3d metals in Si, and were 0.43 eV (16%) from measured ones on average, and mostly too low.", "formation_energies": "They are VASP's, all lowered by 0.03 eV, which is our DFT code's difference from it on single points at a charge of 0, each with its own elements. That is because VASP's PAW files here are lighter."}, "values": {"host_band_gap_in_HSE06_eV": 0.43, "stable_charges": [0], "transition_levels": [], "formation_energy_with_fermi_level_at_valence_band_top_eV": {"0": 0.12}, "formation_energy_with_fermi_level_in_mid_gap_eV": 0.12, "growth_for_these_energies": {"favours_the_defect": "most", "chemical_potentials_from_elements_at_0_K_eV": {"Sc": -3.28, "Sb": 0.0}, "in_equilibrium_with": ["solid Sc₂Te₃ from the Materials Project"]}}, "bader_charges": {"method": "Bader's partition of r²SCAN+rVV10's density in our DFT code, on VASP's structures and spins, in units of e. They are usually much smaller than formal charges.", "by_the_cell's_charge": {"0": {"guest": 1.66, "atom_that_it_replaces": 0.59, "nearest_neighbours": [{"element": "Te", "count": 6, "mean_charge": -0.62, "in_the_perfect_crystal": -0.42}]}}}, "second_code": {"method": "Our DFT code repeated the stable states in r²SCAN+rVV10 as single points on VASP's structures and spins, with its own PAW files and its own energies of the elements. It then searched each for a lower electronic state, with the spin free and the atoms held. The structures, the band edges, any change in a larger supercell and any hydrogen-like estimate are taken from the first calculation, so those aren't checked.", "formation_energy_from_the_elements_in_mid_gap": {"VASP_eV": -3.13, "dft_eV": -3.16, "difference_as_percent": -0.8}, "search_by_charge": {"0": "It found no state more than 0.05 eV lower."}}}, "HSE06": {"method": {"name": "HSE06 supercell at one k-point, with the atoms relaxed from where r²SCAN+rVV10 left them after a search in PBEsol, and corrected for its size, with r²SCAN+rVV10's changes of energy in a larger supercell of 95 atoms at four k-points", "program": "Our DFT code, after the semilocal runs in VASP 6.6.1, with our own scripts for the search, the relaxations and the size correction", "known_error": "As it's run here, against 18 measured levels of s and p elements on a site (13 in Si or Ge), this method was 0.08 eV off on average, or 9% of the gap (36% at worst), and mostly too high, where guessing mid-gap is 32% off. That passed our mark. For impurities of all sorts it missed our pass mark in Ge, since it lacked over a fifth of the levels and it often mistook the change from one guest to another: 30 levels were 24% of the gap off on average, and mostly too high. The tests of the method as it's run here weren't blind: the calculation, and our rules for which values count, were refined after results on those cases had been seen, though nothing was fitted to them."}, "values": {"host_band_gap_eV": 0.47, "stable_charges": [0], "transition_levels": []}}, "DD-RSH-CAM": {"method": {"name": "DD-RSH-CAM supercell at one k-point, with the atoms relaxed from where r²SCAN+rVV10 left them after a search in PBEsol, and corrected for its size, with r²SCAN+rVV10's changes of energy in a larger supercell of 95 atoms at four k-points", "program": "Our DFT code, after the semilocal runs in VASP 6.6.1, with our own scripts for the search, the relaxations and the size correction", "known_error": "As it's run here, against 16 measured levels of s and p elements on a site (13 in Si or Ge), this method was 0.10 eV off on average, or 10% of the gap (42% at worst), and mostly too high, where guessing mid-gap is 31% off. That passed our mark. It gave no value for 2 more. For impurities of all sorts it missed our pass mark in Ge, since it lacked over a fifth of the levels and it often mistook the change from one guest to another: 30 levels were 23% of the gap off on average, and mostly too high. The tests of the method as it's run here weren't blind: the calculation, and our rules for which values count, were refined after results on those cases had been seen, though nothing was fitted to them."}, "values": {"host_band_gap_eV": 0.28, "stable_charges": [0], "transition_levels": []}}}, "agreement": "The functionals r²SCAN+rVV10, HSE06 and DD-RSH-CAM agree that this defect stays neutral, with no donor or acceptor level. These results aren't independent: the hybrids start from r²SCAN+rVV10's structures and spins, or from each other's, and try no other charge, and r²SCAN+rVV10 takes HSE06's band edges.", "formation_energy_from_the_elements_in_mid_gap": {"about": "The guest comes from its element at 0 K, and any atom that it replaces returns to its own, so no compound limits their chemical potentials. The Fermi level is in the middle of HSE06's gap, and each method has its own lowest charge there. The elements have r²SCAN's structures and magnetic orders in each method, but for weak moments and moves worth under 0.05 eV, and any change that r²SCAN found in a larger supercell is added in each. Unless it's noted otherwise, the r²SCAN and rev-vdW-DF2 values are VASP's, shifted by our DFT code's difference from it on single points in r²SCAN. The HSE06 value comes from the same code and supercells as its levels, with no dispersion forces. The rev-vdW-DF2 value comes from single points in VASP on r²SCAN's structures and spins, at each charge within 0.5 eV of the lowest in r²SCAN. HSE06's and rev-vdW-DF2's formation energies haven't been checked against measurements. HSE06's value rests on elemental Sc, and a hybrid is poorly suited to a metal with partly filled d bands.", "r²SCAN+rVV10": {"program": "VASP, shifted towards our DFT code", "charge": 0, "energy_eV": -3.16}, "HSE06": {"program": "our DFT code", "charge": 0, "energy_eV": -3.31, "by_charge_with_fermi_level_at_valence_band_top_eV": {"0": -3.31}}, "rev-vdW-DF2": {"program": "VASP, shifted towards our DFT code", "charge": 0, "energy_eV": -2.69}, "agreement": {"on_the_sign": "they agree", "spread_eV": 0.62, "spread_as_percent_of_the_mean_size": 20}}, "explaining_quantities": {"about": "These are for the first supercell, and the charges that came out stable, except those whose energy is only an estimate. Each functional relaxes from the last one's structure, and stops once it's predicted to gain under 8 meV more (16 in r²SCAN, after its first step), so distances may be a few hundredths of an Å off its own minimum, or still the last one's. One k-point can split bonds that should be equal, by as much as 6% for a soft centre in a narrow gap, and so a splitting of that size doesn't show a real distortion. A guest's move off its site may be false too. Orbitals are Kohn–Sham ones at the supercell's one k-point, which misses the band edges, and count from that functional's own valence-band top with no correction for the cell's charge, so they aren't transition levels. The nearest atoms needn't all be bonded.", "host_band_edges_on_r²SCAN+rVV10's_structure_with_the_mean_potentials_aligned": {"r²SCAN+rVV10": {"valence_band_top_eV": 0.0, "conduction_band_bottom_eV": 0.26}, "HSE06": {"valence_band_top_eV": -0.16, "conduction_band_bottom_eV": 0.27}}, "host_static_permittivity_in_r²SCAN_principal_values": [32.1, 232.4, 232.4], "r²SCAN+rVV10": {"moments_and_shares": "within VASP's atomic spheres", "nearest_atoms_of_the_replaced_atom_Å": {"Te": [2.98, 3.01, 3.02, 3.16, 3.17, 3.17]}, "by_charge": {"0": {"nearest_atoms_Å": {"Te": [2.96, 2.96, 2.97, 2.97, 2.97, 2.98]}, "guest_off_its_site_Å": 0.19, "largest_move_of_a_host_atom_Å": 0.17, "the_cell's_moment_μB": 0, "highest_filled_orbital": {"eV": -0.34, "percent_on_the_guest": 3}, "lowest_empty_orbital": {"eV": 0.41, "percent_on_the_guest": 2}}}}, "HSE06": {"moments_and_shares": "Hirshfeld's and Voronoi's, in our DFT code", "nearest_atoms_of_the_replaced_atom_Å": {"Te": [2.97, 3.0, 3.0, 3.15, 3.16, 3.16]}, "by_charge": {"0": {"nearest_atoms_Å": {"Te": [2.94, 2.95, 2.95, 2.95, 2.95, 2.96]}, "guest_off_its_site_Å": 0.2, "largest_move_of_a_host_atom_Å": 0.18, "the_cell's_moment_μB": 0, "highest_filled_orbital": {"eV": -0.33, "percent_on_the_guest": 2}, "lowest_empty_orbital": {"eV": 0.68, "percent_on_the_guest": 1}}}}, "DD-RSH-CAM": {"moments_and_shares": "Hirshfeld's and Voronoi's, in our DFT code", "nearest_atoms_of_the_replaced_atom_Å": {"Te": [2.97, 3.0, 3.01, 3.16, 3.17, 3.17]}, "by_charge": {"0": {"nearest_atoms_Å": {"Te": [2.94, 2.95, 2.95, 2.95, 2.95, 2.95]}, "guest_off_its_site_Å": 0.21, "largest_move_of_a_host_atom_Å": 0.19, "the_cell's_moment_μB": 0, "highest_filled_orbital": {"eV": -0.34, "percent_on_the_guest": 2}, "lowest_empty_orbital": {"eV": 0.5, "percent_on_the_guest": 1}}}}}, "structure": {"host": {"relaxed_in": "r²SCAN+rVV10", "relaxed_by": "our DFT code", "cell": {"a": 4.286, "c": 30.922}, "sites": [["Sb", "6c", 0, 0, 0.3973], ["Te", "3a", 0, 0, 0], ["Te", "6c", 0, 0, 0.2145]], "starting_structure": "a measured one from the Crystallography Open Database"}, "defect_in_r²SCAN+rVV10": {"supercell_vectors_Å": [[10.716, -3.712, 0.0], [-4.286, 2.475, -10.307], [0.0, 14.849, 0.0]], "the_16_nearest_atoms_from_the_guest_by_charge_Å": {"0": [["Te", 2.08, 1.21, -1.72], ["Te", 2.04, -1.18, 1.79], ["Te", -0.02, 2.38, 1.78], ["Te", -2.07, -1.18, 1.77], ["Te", -2.08, 1.21, -1.74], ["Te", 0.02, -2.4, -1.76], ["Sb", -4.25, 0.01, 0.18], ["Sb", -2.12, -3.69, 0.19], ["Sb", 4.26, -0.01, 0.24], ["Sb", 2.13, 3.71, 0.21], ["Sb", 2.15, -3.7, 0.18], ["Sb", -2.14, 3.71, 0.22], ["Sb", 0.01, 2.5, -3.79], ["Sb", 2.15, -1.22, -3.81], ["Sb", -2.14, -1.22, -3.82], ["Te", -4.28, -2.44, -1.8]]}}}, "notes": {"on all the methods": ["Charges from +2 to −2 were calculated, in a supercell of 50 atoms whose images lie 11.3 Å apart. There, at one mean-value k-point, away from Γ, VASP relaxed 29 defect structures with PBEsol, and then, with r²SCAN+rVV10, the best at each charge that the defect held. A relaxation stops, often at its first step in the second functional, once it is predicted to gain under 4 meV more in the first or 8 meV in the second (16 after its first step), and that gain is counted. One that runs out of steps may have up to 50 meV left. The size correction (after Kumagai and Oba) uses a static permittivity of 32 to over 200 by axis. Across a direct gap of only 0.29 eV that permittivity may be too large, and so the correction too small. It may also be unconverged. Of the structures in PBEsol, 4 began from random distortions, at a charge of 0. Where PBEsol left other forms near the best there, the lowest few were relaxed in r²SCAN+rVV10 too. That stage found no clearly lower state that is counted.", "An electron that might trap itself beside it wasn't sought.", "Only the nearest neighbours are listed, so longer bonds may be left out.", "Every value leaves out spin–orbit coupling, which in r²SCAN+rVV10 narrows the host's gap by 0.16 eV (59%).", "The host was relaxed with its symmetry kept. On a coarser k-mesh that both codes took, VASP's gap with the supercell's PAW files differs from our DFT code's in HSE06 by −0.080 eV (−18.4%), and in DD-RSH-CAM by −0.078 eV (−27.9%). The conduction-band bottom is set by our DFT code's gap, so depths below it from VASP's cells would change by as much against VASP's own.", "DD-RSH-CAM's share of exact exchange comes from the electronic permittivity in r²SCAN, and wasn't made self-consistent. Fitted to the screening in the random-phase approximation on r²SCAN's bands, its inverse range is 1.18 Å⁻¹.", "Spin–orbit coupling closes the host's gap in r²SCAN, or nearly does, and may invert its bands, so that gap's change may understate how far the edges move.", "The search can still miss a lower structure. In 91 settled defects of a random sample, twelve further random starting structures at each charge that they held lowered the least energy at some Fermi level by over 0.1 eV in 11, in r²SCAN's first supercell. The median of those falls was 0.4 eV (17% of the gap), and the largest 1.9 eV. Counting unstable charges too, 27 of 424 states fell by over 0.1 eV. This record's values include no such further random structures.", "To scale any error here, 0.1 eV is 23% of this crystal's gap in HSE06. The tests and other runs of ours that the methods' notes cite mostly used earlier builds of the programs."], "on r²SCAN+rVV10": ["Aligned by the mean electrostatic potential, HSE06's valence-band top lies 0.16 eV below r²SCAN+rVV10's, and its conduction-band bottom 0.02 eV above r²SCAN+rVV10's, whose gap is 0.26 eV with the supercell's settings. Unless it is said below, a deep level stays put while those edges move, so its depth changes by that edge's shift.", "With r²SCAN+rVV10, VASP also relaxed the states that are stable or nearly so in a larger supercell, of 95 atoms whose images lie 14.9 Å apart, and corrected them likewise. That changed their energies by +0.04 eV at 0. In that cell they and the perfect crystal were last relaxed with four k-points in place of one, which by itself changed their energies by up to 0.16 eV. The results include those changes, while the structures are the first cell's. Any other charge takes the change of the nearest one that was repeated. Counting from the valence-band top, the first cell alone gave no level in the gap.", "The defect is neutral at every Fermi level, with no level in the gap.", "At a charge of 0, it has 6 Te at 2.97 Å, where Sb had 6 Te at 3.00 to 3.17 Å.", "Where Sc has a partly filled d or f shell, its levels are less sure, since r²SCAN misplaces such a shell.", "The chemical potentials rest on energies at 0 K in r²SCAN+rVV10, by our DFT code, of the elements, the host and any competing phases, each relaxed within its symmetry and searched for lower magnetic states in small cells. Those phases were picked from lists of known and predicted crystals by earlier calculations and learned potentials' estimates, so one may have been missed. Unmeasured cells that seem to be only the host with a little of the guest weren't counted.", "The formation energy depends only on the difference between the two chemical potentials, and other pairs may give the same."], "on HSE06": ["Our DFT code then relaxed the perfect cell and one of the defect's structures in HSE06, on the same lattice but without dispersion forces. The perfect cell's atoms moved by up to 0.03 Å, which gained 0.04 eV, and the defect's structures were given the same moves beforehand. The valence-band top and the gap of 0.47 eV are HSE06's by our DFT code for the crystal's own cell, whose atoms were relaxed likewise, but on a k-mesh and with its symmetry kept. That widened the gap by 0.04 eV.", "At each structure's end our DFT code searched for a lower electronic state, with the net spin free. The atoms were held in that search, so it can miss a state that is lower only once they have moved. For the states that count it found none more than 0.03 eV lower.", "With r²SCAN+rVV10, VASP also relaxed the states that are stable or nearly so in a larger supercell, of 95 atoms whose images lie 14.9 Å apart, and corrected them likewise. That changed their energies by +0.04 eV at 0. In that cell they and the perfect crystal were last relaxed with four k-points in place of one, which by itself changed their energies by up to 0.16 eV. HSE06 wasn't run in that cell, and its energies at those charges are given the same changes. Any other charge takes the change of the nearest one that was repeated.", "The defect is neutral at every Fermi level, with no level found in the gap. No positive state was found to be stable in the gap. No negative state was found to be stable in the gap.", "Counting from the valence-band top, the study from r²SCAN+rVV10's energies, in HSE06's gap of 0.43 eV on r²SCAN's structure, has no level in the gap.", "At a charge of 0, it has 6 Te at 2.95 Å, where Sb had 6 Te at 2.99 to 3.16 Å.", "The defect's own relaxation in HSE06 gained 0.01 eV at 0.", "Where Sc has a partly filled d or f shell, its levels are less sure, since its starting structures and spins come from semilocal functionals, and a hybrid too can misplace such a shell."], "on DD-RSH-CAM": ["Our DFT code then relaxed the perfect cell and one of the defect's structures in DD-RSH-CAM, on the same lattice but without dispersion forces. The perfect cell's atoms moved by up to 0.01 Å, which gained 0.00 eV, and the defect's structures were given the same moves beforehand. The valence-band top and the gap of 0.28 eV are DD-RSH-CAM's by our DFT code for the crystal's own cell, whose atoms were relaxed likewise, but on a k-mesh and with its symmetry kept. That hardly changed the gap. DD-RSH-CAM's share of exact exchange falls from 100% at short range to 3% at long range, which is the inverse of the crystal's electronic permittivity, and is half way between at 0.4 Å.", "At each structure's end our DFT code searched for a lower electronic state, with the net spin free. The atoms were held in that search, so it can miss a state that is lower only once they have moved. For the states that count it found none more than 0.03 eV lower.", "With r²SCAN+rVV10, VASP also relaxed the states that are stable or nearly so in a larger supercell, of 95 atoms whose images lie 14.9 Å apart, and corrected them likewise. That changed their energies by +0.04 eV at 0. In that cell they and the perfect crystal were last relaxed with four k-points in place of one, which by itself changed their energies by up to 0.16 eV. DD-RSH-CAM wasn't run in that cell, and its energies at those charges are given the same changes. Any other charge takes the change of the nearest one that was repeated.", "The defect is neutral at every Fermi level, with no level found in the gap. No positive state was found to be stable in the gap. No negative state was found to be stable in the gap.", "Counting from the valence-band top, the study from r²SCAN+rVV10's energies, in HSE06's gap of 0.4 eV, has no level in the gap.", "At a charge of 0, it has 6 Te at 2.95 Å, where Sb had 6 Te at 2.99 to 3.17 Å.", "The defect's own relaxation in DD-RSH-CAM gained 0.01 eV at 0.", "Where Sc has a partly filled d or f shell, its levels are less sure, since its starting structures and spins come from semilocal functionals, and a hybrid too can misplace such a shell."]}, "run_times": ["HSE06 single point, with a search for lower states, in our DFT code (50 atoms): 193 s on 8 vCPUs (AMD EPYC).", "HSE06 relaxation, with a search for lower states, in our DFT code, 2 runs (50 atoms): 161 to 306 s each on 8 vCPUs (AMD EPYC).", "HSE06 band edges of the host in our DFT code (5 atoms): 8 s on 16 vCPUs (AMD EPYC).", "HSE06 relaxation of the host's own cell in our DFT code (5 atoms): 22 s on 8 vCPUs (Intel Xeon).", "HSE06 band edges of the host in our DFT code (5 atoms): 18 s on 8 vCPUs (Intel Xeon).", "DD-RSH-CAM single point, with a search for lower states, in our DFT code (50 atoms): 222 s on 8 vCPUs (AMD EPYC).", "DD-RSH-CAM relaxation, with a search for lower states, in our DFT code, 2 runs (50 atoms): 157 to 554 s each on 8 vCPUs (AMD EPYC, Intel Xeon).", "DD-RSH-CAM band edges of the host in our DFT code (5 atoms): 7 s on 16 vCPUs (AMD EPYC).", "DD-RSH-CAM relaxation of the host's own cell in our DFT code (5 atoms): 43 s on 8 vCPUs (Intel Xeon).", "DD-RSH-CAM band edges of the host in our DFT code (5 atoms): 16 s on 8 vCPUs (AMD EPYC).", "HSE06 single point of a reference in our DFT code, 2 runs (2 atoms): 18 s each on 8 vCPUs (AMD EPYC).", "r²SCAN+rVV10 single point, with a search for lower states, in our DFT code, 2 runs (50 atoms): 60 to 90 s each on 8 vCPUs (AMD EPYC, Intel Xeon).", "r²SCAN+rVV10 single point of a reference in our DFT code, 2 runs (2 atoms): 6 to 11 s each on 8 vCPUs (Intel Xeon)."]}